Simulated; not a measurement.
{"formula": "LaPdAl2", "space_group": "Cmcm", "property": "orbital make-up of the electronic states", "method": {"name": "r²SCAN, with Löwdin's projections of the states", "program": "our DFT code", "known_error": "In our tests on 61 crystals, our DFT code and VASP agreed within 0.05 eV on a centre and 1 point on a share nine times in ten, but another choice of orbitals often changes a share by 10 to 60% of itself, and typically moves a centre by 0.1 eV, or by 0.3 for an early metal's d and 0.7 for a metal's p."}, "notes": ["Our DFT code projects the states on free atoms' orbitals, made orthogonal by Löwdin's method, and our own script averages over energy, so counts and shares are approximate.", "A shell's centre is the mean energy of the middle 80% of its filled states, over all its element's atoms, and its marks are the means around their 10% and 90% points. Its count includes its share of the bonds, so a formally empty shell has one too.", "Energies are from the Fermi level, and states are counted down to −12 eV, or −17 for La 5d and Al 3p. A shell may have gaps between its marks, so its centre is a mean and needn't be a level. Weight in a distant band can pull a mark far out, and the centre too.", "Densities of states are of both spins, and are converged to about 5%, except beside narrow peaks and in dips. Those at the Fermi level are averaged over about 0.1 eV, so beside a steep edge they take in its tail.", "The rest of the states lies in shells that aren't named, such as most elements' outer s, or in no orbital, as between the atoms. Most metals' empty p shells aren't projected on, so their neighbours' counts and shares take in part of that weight.", "The d shell of La is wide enough to take in part of the neighbours' states, so its weight in the filled states and at the Fermi level can be too high.", "The f shell of La is empty in the free atom, so its count is mixed in from other states, and its weight in the filled states and at the Fermi level depends much on the projection."], "structure": {"cell": {"a": 4.255, "b": 11.4, "c": 7.091}, "sites": [["La", "4c", 0, 0.0551, 0.25], ["Pd", "4c", 0, 0.7832, 0.25], ["Al", "8f", 0, 0.3299, 0.0579]], "relaxed_in": "r²SCAN", "starting_structure": "a calculated one from the Alexandria database"}, "values": {"filled_shells": {"La 5d": {"electrons_per_atom": 2.1, "centre_eV": -1.93, "lower_mark_eV": -5.5, "upper_mark_eV": -0.2}, "La 4f": {"electrons_per_atom": 0.1, "centre_eV": -1.61, "lower_mark_eV": -4.5, "upper_mark_eV": -0.2}, "Pd 4d": {"electrons_per_atom": 9.2, "centre_eV": -3.94, "lower_mark_eV": -5.2, "upper_mark_eV": -2.6}, "Al 3p": {"electrons_per_atom": 2.1, "centre_eV": -2.54, "lower_mark_eV": -6.1, "upper_mark_eV": -0.4}}, "states_at_the_fermi_level_per_eV_per_atom": 0.47, "mean_states_per_eV_per_atom_in_ranges_from_the_fermi_level": {"−1.5 to 0 eV": 0.58, "−0.3 to 0 eV": 0.61, "0 to 0.3 eV": 0.39, "0 to 1.5 eV": 0.55}, "shares_at_the_fermi_level_percent": {"La 5d": 43, "Al 3p": 37, "Pd 4d": 7, "La 4f": 3, "the rest": 10}, "states_at_the_fermi_level_per_eV_per_atom_of_its_element": {"La 5d": 0.8, "La 4f": 0.061, "Pd 4d": 0.13, "Al 3p": 0.35}}, "ground_state": {"method": "r²SCAN", "program": "our DFT code", "energy_above_hull_meV_per_atom": 5, "magnetic_order": "none"}, "notes_on_the_results": {"notes": ["Within 1.5 eV of the Fermi level the density of states, per eV and atom and averaged over about 0.1 eV, is highest (0.97) at +1.20 eV. Within 1.5 eV of the Fermi level it is lowest (0.33) at +0.40 eV."]}, "run_times": {"this_property": ["Our DFT code, r²SCAN single point with density of states (8 atoms, 405 k-points, 2,890-point k-mesh for the density of states): 31 s on 16 vCPUs (AMD EPYC)."]}}